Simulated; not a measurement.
{"formula": "AcPd2F8", "space_group": "Immm", "property": "electric field gradients and quadrupole couplings", "method": {"name": "r²SCAN", "program": "dft", "known_error": "In our tests on 74 crystals, 83 quadrupole couplings of various elements lay typically 10% from the measured ones, and within 25% four times in five, though small ones can be far off."}, "notes": ["The gradients are for atoms at rest. Vzz is the tensor's principal value of largest size. A site's number counts its element's sites in the structure's order.", "We haven't compared a gradient at Ac with measurement, so the known error doesn't cover it.", "The values leave out spin–orbit coupling."], "caution": "Some of these results are doubtful; see the notes after them.", "structure": {"cell": {"a": 4.106, "b": 8.086, "c": 9.743}, "sites": [["Pd", "4i", 0, 0, 0.3689], ["Ac", "2b", 0, 0.5, 0.5], ["F", "4i", 0, 0, 0.1436], ["F", "4j", 0.5, 0, 0.3568], ["F", "8l", 0, 0.2386, 0.3636]], "relaxed_in": "r²SCAN", "starting_structure": "a calculated one from the Alexandria database"}, "values": {"sites": {"Pd": {"Vzz_1e21_V_per_m2": null}, "Ac": {"Vzz_1e21_V_per_m2": 12.6, "asymmetry": 0.23, "Vzz_axis": "along c"}, "F1": {"Vzz_1e21_V_per_m2": 7.81, "asymmetry": 0.49}, "F2": {"Vzz_1e21_V_per_m2": 25.9, "asymmetry": 0.12}, "F3": {"Vzz_1e21_V_per_m2": 19.2, "asymmetry": 0.02}}}, "ground_state": {"method": "r²SCAN", "program": "dft", "energy_above_hull_meV_per_atom": 84, "magnetic_order": "none"}, "notes_on_the_results": {"notes": ["In 10²¹ V/m², Vzz comes out as +4.19 (asymmetry 0.67) at Pd. That isn't given as a value, since it's what is left of large parts that cancel, on which our codes have disagreed.", "At F1, F2 and F3, a coarser mesh of k-points may change the gradient by up to a quarter, or by 0.04 × 10²¹ V/m² where it is small.", "The remaining notes are on the crystal's structure and ground state.", "The crystal's relaxation began in space group P-1 with 11 atoms in the primitive cell, and ended within 0.03 Å of the higher symmetry of space group Immm.", "In our runs, under 1% of the halogen-rich crystals that began from a measured structure were metals without moments. So the real crystal may distort, split its valences or take moments, and have a gap, though HSE06 seldom opened one in such a metal's own structure."]}, "run_times": {"this_property": ["r²SCAN single point with electric field gradients (11 atoms, 1,152 k-points): 17 s on 16 vCPUs (Intel Xeon).", "r²SCAN single point with electric field gradients (11 atoms, 576 k-points): 56 s on 4 vCPUs (Intel Xeon).", "Together these used 8.3 vCPU-minutes."]}}